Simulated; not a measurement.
{"material": "rock-salt MgO with 1 Be for Mg in 16 formula units, as a (111) film at +2% biaxial strain", "wanted": "its permittivity, soft modes and gap, as a capacitor's dielectric", "series": ["rock-salt MgO with 1 Be for Mg in 16 formula units, as a (hkl) film at +2% biaxial strain: the film's plane changes", "rock-salt MgO with 1 Be for Mg in 16 formula units, as a (111) film under biaxial strain: the strain changes", "rock-salt MgO with n times 1 Be for Mg, with its cations in a quasi-random order, as a (111) film at +2% biaxial strain: the share changes"], "method": "Plane-wave PAW DFT in VASP 6.6.1 (a patched build, r10), at 0 K and without spin, in a neutral periodic cell, Mg₁₅BeO₁₆. It has a cutoff of 600 eV, mostly the GW potentials, a correction for Pulay stress, and 16 k-points, moved a quarter of a step off Γ. The learned potential PET-MAD searched for distortions from 33 shaken starts, and PBEsol relaxed its lowest 2 minima and went on from the lowest. Each functional relaxed the atoms and the lattice itself, and went on downhill wherever a vibration at Γ was unstable, alone or with a strain, whose stiffness was taken from the learned potential. So only distortions with this cell's period were tried. The film is a bulk cell with no surfaces, which can stretch and shear out of its plane. Its strain is counted from the stress-free cell's lattice in the same functional, with the shear that its dopants' order gives it, and is positive in tension. Force constants are by central differences: along all 93 directions in PBEsol, and along the soft and polar ones (5 in r²SCAN+rVV10 and 4 in the LDA) in the others, with PBEsol's between the rest. Optical permittivities and Born charges are by perturbation theory, which VASP doesn't have for meta-GGAs. So each permittivity that is labelled r²SCAN+rVV10 has that functional's structure and forces, but PBEsol's optical part and Born charges on that structure. For fields of 1 MV/cm, the atoms are relaxed at fixed strain under the field's forces on their zero-field Born charges, with the symmetry that the field leaves. Gaps are on a finer mesh through Γ. A hybrid's is for the r²SCAN+rVV10 structure, as PBEsol's gap there plus the hybrid's change from it on a coarse mesh. The dielectric-dependent hybrid is PBE0 with its share of exact exchange set to 1 over PBEsol's mean optical permittivity there.", "definitions": "Permittivities are relative and at fixed strain, for one domain with classical ions at 0 K, and have no part from moving walls, hopping defects or carriers. a, b and c are the conventional axes of the ideal rock-salt structure, as this cell deforms them. Where it shears them, values along a, b and c are along the three perpendicular directions that lie nearest to them. A mean is a third of the trace. A numerical range is for every force constant being 0.1 eV/Å² stiffer or softer, and a permittivity is given as over a value where a direction that carries a dipole is too flat to resolve. The permittivity between two fields is the change in electric displacement over the change in field, each applied to the relaxed cell. An axis's soft mode is the lowest transverse vibration that gives at least a tenth of the ions' permittivity along it, or else the one that gives most. Where several give about a tenth, a slight change in the forces can change which that is. Even with no strain, a film's plane can split equal vibrations, and so their share. A negative frequency is an imaginary one. A polar distortion is one that allows a polarisation which the ions on their ideal sites wouldn't, and may be only a dopant's off-centring. Shifts are from the nearest ideal sites, less the anions' mean shift. Their polarisation has no part from the electrons, and includes that of the atoms that move around a dopant or vacancy, which isn't ferroelectricity. Space groups hold within 0.012 Å, and coordinations are Hoppe's effective ones. A cell's framework is the bonds of the cations on Mg's sites, up to 1.3 times each one's mean length. The cell counts as its phase while it keeps most of the ideal framework's bonds, gains few others, and keeps roughly its shape, so it may be tilted, distorted, or rebuilt around a dopant.", "known_errors": ["Against measurements, where the first method is judged by marks that were set beforehand. In these checks alone, a cell with any polar distortion counts as having a 1/ε of 0, since none of the measured crystals is ferroelectric.", "1/ε of rock-salt oxides at room temperature, in r²SCAN+rVV10, PBEsol and the LDA: 4 values are off by a mean 20%, 32% and 29%, or with signs −18%, −32% and −27% (mark 20%). That passes.", "1/ε between undoped oxides or their axes, in r²SCAN+rVV10, PBEsol and the LDA: 20 changes are off by 23%, 24% and 26% of their mean size (mark 50%); the sign is right in 20, 20 and 20 of 20 (mark 80%). That passes. Scored again afterwards, with each polar cell's own permittivity: 20 changes are off by 24%, 26% and 26% of their mean size; the sign is right in 20, 19 and 20 of 20.", "1/ε with doping or alloying, in rutile, perovskites and MgO, where Al in rutile has only a sign, in r²SCAN+rVV10, PBEsol and the LDA: 7 changes are off by 132%, 122% and 136% of their mean size (mark 50%); the sign is right in 8, 5 and 7 of 10 (mark 80%). That misses. Scored again afterwards, with each polar cell's own permittivity: 7 changes are off by 62%, 72% and 63% of their mean size; the sign is right in 8, 6 and 7 of 10.", "Anatase's soft mode under strain, with no measurement on strained rutile, in r²SCAN+rVV10, PBEsol and the LDA: 3 changes are off by 113%, 121% and 62% of their mean size (mark 50%); the sign is right in 3, 3 and 3 of 3 (mark 100%). That misses.", "The permittivity in a field has no check against measurements for such oxides.", "Undoped oxides' soft modes at room temperature, in r²SCAN+rVV10, PBEsol and the LDA: 11 values are off by a mean 17%, 27% and 15%, or with signs −14%, −27% and −9% (mark 15%). That misses.", "Lattice constants from rutile to RuO₂, IrO₂ and SnO₂, in r²SCAN+rVV10, PBEsol and the LDA: 6 changes are off by 10%, 17% and 16% of their mean size (mark 20%); the sign is right in 6, 6 and 6 of 6 (mark 100%). That passes.", "Undoped oxides' lattice constants at room temperature, in r²SCAN+rVV10, PBEsol and the LDA: 12 values are off by a mean 0.2%, 0.3% and 1.2%, or with signs −0.2%, −0.3% and −1.2% (mark 0.5%). That passes.", "Undoped oxides' optical permittivity, which for the first method is PBEsol's on its structure, in r²SCAN+rVV10, PBEsol and the LDA: 7 values are off by a mean 15%, 16% and 15%, or with signs 15%, 16% and 15% (mark 10%). That misses.", "Undoped oxides' gaps, mostly optical ones, in HSE06, the dielectric-dependent hybrid, r²SCAN+rVV10, PBEsol and the LDA: 18 values are off by a mean 8%, 6%, 29%, 42% and 40%, or with signs −2.6%, 3.0%, −29%, −42% and −40% (mark 10%); 11 changes are off by 38%, 20%, 38%, 48% and 43% of their mean size (mark 50%); the sign is right in 10, 11, 10, 9 and 10 of 11 (mark 80%). That passes.", "Measured films of about Mg₁₃Be₃O₁₆ have a permittivity of 18 (Lee and others), nearly twice MgO's, which this method misses: r²SCAN+rVV10 gives about 9.6, against MgO's 9.5.", "A finer k-mesh moved a soft mode's force constant by up to 0.1 eV/Å² in rutile, anatase and SrTiO₃, which is about 3% of a permittivity of 100, and 30% of one of 1,000. Equivalent axes can differ by as much. Four cases were repeated whole on finer meshes, which moved their gaps by under 1%.", "In the first 63 repeats in Quantum ESPRESSO, with other potentials, PBEsol's 1/ε differed by a median 3%. Soft crystals differed more: KTaO₃'s permittivity was about 330 here and 2,500 there, and BaO's 109 and 75.", "A doped cell is one arrangement, and not an average over them. So the arrangement, and the cell's shape, can decide the sign of a change, and of a trend with the share.", "The learned potential slightly favours polar forms. Of the first 135 cells that were searched again from another seed, two ended lower, by 1 and 4 meV per formula unit. "], "static_permittivity_normal_to_the_film": {"r²SCAN+rVV10": 10.3, "PBEsol": 11.0, "LDA": 10.3}, "static_permittivity_along_a_b_c": {"r²SCAN+rVV10": [10.5, 10.3, 10.5], "PBEsol": [11.3, 11.0, 11.3], "LDA": [10.6, 10.3, 10.6]}, "mean_static_permittivity": {"r²SCAN+rVV10": 10.5, "PBEsol": 11.2, "LDA": 10.5}, "principal_static_permittivities": {"r²SCAN+rVV10": [10.2, 10.5, 10.7], "PBEsol": [10.9, 11.2, 11.5], "LDA": [10.2, 10.4, 10.8]}, "optical_permittivity_along_a_b_c": {"PBEsol on the r²SCAN+rVV10 structure": [3.21, 3.21, 3.21], "PBEsol": [3.24, 3.23, 3.24], "LDA": [3.17, 3.16, 3.17]}, "normal to the film": {"static_permittivity's_numerical_range": {"r²SCAN+rVV10": [10.3, 10.4], "PBEsol": [11.0, 11.1], "LDA": [10.3, 10.4]}, "permittivity_between_fields_of_±1_MV_per_cm": {"r²SCAN+rVV10": 10.3, "PBEsol": 11.1, "LDA": 10.3}, "polarisation_gained_in_each_field_uC_per_cm2": {"r²SCAN+rVV10": [0.83, 0.83], "PBEsol": [0.89, 0.89], "LDA": [0.83, 0.83]}, "energy_stored_in_each_field_J_per_cm3": {"r²SCAN+rVV10": [0.41, 0.41], "PBEsol": [0.45, 0.45], "LDA": [0.41, 0.41]}}, "soft_mode_along_a_b_c_per_cm": {"r²SCAN+rVV10": [365, 365, 365], "PBEsol": [348, 348, 348], "LDA": [366, 366, 366]}, "its_share_of_the_ions'_permittivity": {"r²SCAN+rVV10": [0.16, 0.19, 0.16], "PBEsol": [0.17, 0.19, 0.17], "LDA": [0.1, 0.12, 0.1]}, "the_cell's_lowest_and_highest_optical_vibration_per_cm": {"PBEsol": [183, 721]}, "gap_eV": {"r²SCAN+rVV10": 5.15, "PBEsol": 4.12, "LDA": 4.49, "HSE06": 6.07, "dielectric-dependent hybrid": 7.44}, "dielectric-dependent_hybrid's_share_of_exact_exchange": 0.311, "space_group": {"r²SCAN+rVV10": "Cm, with a polar distortion", "PBEsol": "Cm, with a polar distortion", "LDA": "Cm, with a polar distortion"}, "a_b_c_A": {"r²SCAN+rVV10": [4.224, 4.221, 4.224], "PBEsol": [4.246, 4.243, 4.246], "LDA": [4.194, 4.191, 4.194]}, "angles_deg": {"r²SCAN+rVV10": [91.2, 90.7, 91.2], "PBEsol": [91.2, 90.7, 91.2], "LDA": [91.2, 90.8, 91.2]}, "volume_per_formula_unit_A3": {"r²SCAN+rVV10": 18.81, "PBEsol": 19.11, "LDA": 18.42}, "mean_polar_shift_of_Mg_along_a_b_c_A": {"r²SCAN+rVV10": [0.02, -0.018, 0.02], "PBEsol": [0.021, -0.019, 0.021], "LDA": [0.019, -0.018, 0.019]}, "polarisation_of_the_ions'_shifts_by_formal_charges_uC_per_cm2": {"r²SCAN+rVV10": 12.7, "PBEsol": 12.5, "LDA": 12.1}, "as_a_film": {"normal_along_a_b_c": [0.58, 0.58, 0.58], "mean_stress_in_the_plane_GPa": {"r²SCAN+rVV10": 7.2, "PBEsol": 6.6, "LDA": 7.1}, "energy_over_the_stress-free_cell_meV_per_formula_unit": {"r²SCAN+rVV10": 17.0, "PBEsol": 15.8, "LDA": 16.5}}, "what_explains_them_in_r²SCAN+rVV10": {"by_element": {"Mg": {"mean_bond_A": 2.109, "shortest_bond_A": 2.025, "coordination": 5.9, "largest_shift_A": 0.1, "mean_PBEsol_born_charge_along_a_b_c_e": [1.98, 1.97, 1.98]}, "Be": {"mean_bond_A": 1.65, "shortest_bond_A": 1.642, "coordination": 3.0, "largest_shift_A": 0.69, "mean_PBEsol_born_charge_along_a_b_c_e": [1.98, 1.97, 1.98]}, "O": {"largest_shift_A": 0.16, "mean_PBEsol_born_charge_along_a_b_c_e": [-1.98, -1.97, -1.98]}}, "framework's_bonds": {"ideal": 96, "lost": 3, "new": 0}, "valence_edge": {"over_the_mean_potential_at_the_oxygen_cores_eV": 121.55, "elements'_shares": {"O": 0.98}}, "conduction_edge": {"over_the_mean_potential_at_the_oxygen_cores_eV": 126.7, "elements'_shares": {"O": 0.5, "Mg": 0.44, "Be": 0.06}}}, "changes": {"from": "rock-salt MgO with 1 Be for Mg in 16 formula units, as a (111) film at 0% biaxial strain", "1000 over the static permittivity normal to the film": {"r²SCAN+rVV10": -6.6, "PBEsol": -6.4, "LDA": -5.5, "methods_agree_on_the_sign": "yes"}, "1000 over the mean static permittivity": {"r²SCAN+rVV10": -6.5, "PBEsol": -6.2, "LDA": -5.0, "methods_agree_on_the_sign": "yes"}, "the permittivity between fields of ±1 MV/cm normal to the film": {"r²SCAN+rVV10": 0.63, "PBEsol": 0.8, "LDA": 0.53, "methods_agree_on_the_sign": "yes"}, "the gap, in eV": {"r²SCAN+rVV10": -0.44, "PBEsol": -0.41, "LDA": -0.44, "HSE06": -0.45, "dielectric-dependent hybrid": -0.49, "methods_agree_on_the_sign": "yes"}}, "r²SCAN+rVV10_structure": {"cell_A": [[4.154, 4.128, 4.154], [4.207, 4.22, -4.293], [-4.24, 4.312, -4.24]], "fractional_positions": {"Mg": "0.2502 0.9929 0.7464; 0.0067 0.2500 0.2445; 0.0068 0.9983 0.0098; 0.9982 0.7456 0.7578; 0.9931 0.5071 0.4892; 0.5072 0.2500 0.7463; 0.2503 0.4943 0.2458; 0.2499 0.7490 0.5018; 0.4946 0.0057 0.4901; 0.7441 0.0075 0.2523; 0.7517 0.2500 0.5019; 0.7551 0.5017 0.7581; 0.4938 0.7544 0.2534; 0.5017 0.4925 0.0099; 0.7489 0.7510 0.0008", "Be": "0.2483 0.2500 0.9115", "O": "0.0022 0.9955 0.5074; 0.0204 0.2500 0.7635; 0.9894 0.5113 0.0006; 0.4769 0.0234 0.9913; 0.2507 0.9887 0.2619; 0.5041 0.4980 0.5075; 0.9954 0.7525 0.2527; 0.2503 0.4766 0.7647; 0.2496 0.2500 0.4999; 0.5112 0.2500 0.2627; 0.7521 0.0020 0.7555; 0.4979 0.7475 0.7551; 0.2504 0.7492 0.0019; 0.7478 0.5045 0.2529; 0.7512 0.2500 0.0018; 0.7496 0.7508 0.5011"}}, "run_times": ["a search with the learned potential PET-MAD, 2 runs (32 atoms): 52 to 78 s each on 16 vCPUs (AMD EPYC, Intel Xeon).", "PBEsol relaxation in VASP, 5 runs (32 atoms): 64 to 150 s each on 32 vCPUs (AMD EPYC, Intel Xeon).", "PBEsol forces on displaced atoms in VASP, 11 runs (32 atoms): 295 to 604 s each on 32 vCPUs (AMD EPYC, Intel Xeon).", "r²SCAN+rVV10 relaxation in VASP, 2 runs (32 atoms): 354 to 482 s each on 32 vCPUs (AMD EPYC).", "PBEsol permittivity and Born charges by perturbation theory in VASP, 3 runs (32 atoms): 287 to 356 s each on 32 vCPUs (AMD EPYC).", "r²SCAN+rVV10 forces on displaced atoms in VASP, 8 runs (32 atoms): 332 to 506 s each on 32 vCPUs (AMD EPYC, Intel Xeon).", "r²SCAN+rVV10 relaxation under constant forces in VASP, 2 runs (32 atoms): 458 to 469 s each on 32 vCPUs (AMD EPYC).", "r²SCAN+rVV10 levels on a fine mesh in VASP (32 atoms): 112 s on 32 vCPUs (Intel Xeon).", "PBEsol relaxation under constant forces in VASP, 2 runs (32 atoms): 74 to 83 s each on 32 vCPUs (AMD EPYC).", "PBEsol levels on a fine mesh in VASP, 3 runs (32 atoms): 101 to 158 s each on 32 vCPUs (AMD EPYC).", "LDA relaxation in VASP, 2 runs (32 atoms): 99 to 102 s each on 32 vCPUs (AMD EPYC, Intel Xeon).", "LDA forces on displaced atoms in VASP, 2 runs (32 atoms): 153 to 315 s each on 32 vCPUs (Intel Xeon).", "LDA permittivity and Born charges by perturbation theory in VASP (32 atoms): 241 s on 32 vCPUs (Intel Xeon).", "LDA relaxation under constant forces in VASP, 2 runs (32 atoms): 49 to 55 s each on 32 vCPUs (AMD EPYC, Intel Xeon).", "LDA levels on a fine mesh in VASP (32 atoms): 114 s on 32 vCPUs (AMD EPYC).", "HSE06 single point in VASP, 2 runs (32 atoms): 561 to 1,023 s each on 32 vCPUs (AMD EPYC).", "dielectric-dependent hybrid single point in VASP (32 atoms): 538 s on 32 vCPUs (AMD EPYC)."]}